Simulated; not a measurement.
{"formula": "CaIn2Se4", "space_group": "Cmcm", "property": "refractive index and optical absorption", "method": {"name": "r²SCAN+rVV10 by independent particles, moved to HSE06's gap, without excitons, local fields, phonons or spin–orbit coupling", "program": "dft", "known_error": "In our tests on 54 crystals with direct gaps over 1.2 eV, it missed the refractive index measured below the gap by 3% on average, while Abbe numbers were about a quarter too high, and absorption near the edge was often only half the measured."}, "notes": ["Coordinates of k are in the reciprocal axes of the conventional cell."], "caution": "Some of these results are doubtful; see the notes after them.", "structure": {"cell": {"a": 4.023, "b": 13.248, "c": 12.947}, "sites": [["Ca", "4c", 0, 0.1056, 0.25], ["In", "8f", 0, 0.3616, 0.0682], ["Se", "4a", 0, 0, 0], ["Se", "4c", 0, 0.4504, 0.25], ["Se", "8f", 0, 0.2783, 0.6175]], "relaxed_in": "r²SCAN+rVV10", "starting_structure": "a calculated one from the Alexandria database"}, "values": {"refractive_index_at_long_wavelengths": 3.01, "electronic_permittivity": 9.08, "refractive_index_at_589_nm": 3.3, "refractive_index_at_589_nm_by_polarisation": {"along a": 3.05, "along b": 3.3, "along c": 3.55}, "birefringence_at_long_wavelengths": 0.195, "birefringence_at_589_nm": 0.502, "abbe_number": null, "onset_of_direct_absorption_at_1_per_μm_eV": 1.23, "onset_above_band_gap_eV": 0.39, "onset_of_direct_absorption_at_10_per_μm_eV": 2.3, "direct_absorption_at_589_nm_per_μm": 9.1, "efficiency_of_an_ideal_solar_cell_0.5_μm_thick_by_direct_absorption_percent": 19.9}, "ground_state": {"method": "r²SCAN+rVV10", "program": "dft", "energy_above_hull_meV_per_atom": 34, "magnetic_order": "none"}, "notes_on_the_results": {"notes": ["Every transition is moved up by 0.31 eV, which makes the least direct gap 1.09 eV, as in HSE06. The band gap in HSE06 is 0.84 eV, and without phonons nothing is absorbed between the two.", "The transition across r²SCAN+rVV10's least direct gap, at the zone-boundary point k = (0.5, 0.5, 0), is weak: its Kane energy 2|p|²/m is 0.06 eV, as a mean over polarisations (0.00 along a, 0.00 along b and 0.19 along c). The first transition at that point whose mean Kane energy is 1 eV or more lies 1.89 eV higher.", "Some polarisation reaches 1 per μm at 1.17 eV, and at 1.51 eV all of them do, a spread of 0.35 eV. By axis, it is first reached at 1.21 eV along a, 1.51 eV along b and 1.17 eV along c.", "Up to 8 eV, the mean ε₂, smoothed by 0.1 eV, has a peak of 13 at 5.3 eV.", "Light of 589 nm lies above the direct gap, so the index there is the real part of a complex one, which we haven't tested and which can change fast with the wavelength. The mean index rises by 0.1132 from 656 to 486 nm, for an Abbe number of 20.3, which doesn't count, since the crystal absorbs at or near those wavelengths.", "Sunlight (AM1.5G) offers 52.4 mA/cm² above the band gap of 0.84 eV, of which a film 500 nm thick on a mirror, with no reflection at its front, absorbs 39.4 by direct transitions. With only the radiative loss of a perfect absorber with that gap, a film's efficiency would be 19.9%.", "The onsets share the error of HSE06's gap. In our tests on 27 semiconductors to which it gave under 1 eV, HSE06 missed the measured gap by 0.2 eV on average.", "The remaining notes are on the crystal's structure and ground state.", "Another structure of this formula, one built by analogy with a form of CaAl₂Se₄, in space group Cccm, lies 10 meV per atom below the crystal.", "At its size, the gap in r²SCAN+rVV10 is typically 20 to 40% too narrow, by our tests, and can be under half the real one."]}, "run_times": {"this_property": ["HSE06 single point with band energies (14 atoms, 81 k-points, bands at 8 k-points): 2.0 min on 16 vCPUs (Intel Xeon).", "r²SCAN+rVV10 single point with independent-particle optics (14 atoms, 96 k-points, 174 bands, k·p interpolation between the k-points): 3.0 min on 4 vCPUs (Intel Xeon).", "r²SCAN+rVV10 single point with independent-particle optics (14 atoms, 96 k-points, 1 k-point for the optics, 32 empty bands): 81 s on 4 vCPUs (Intel Xeon).", "Together these used 49 vCPU-minutes."]}}